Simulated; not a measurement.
{"material": "NbNi₃ on BP(001)", "family": "metallic compounds on III–V and II–VI semiconductors", "design": {"semiconductor": "BP", "face": "(001)", "contact": "NbNi3"}, "name": "NbNi₃ on BP(001)", "semiconductor": "BP", "semiconductor_face": "(001)", "contact": "NbNi3", "contact_structure": "relaxed from COD 1522733", "contact_space_group": "Pmmn", "spin": "none, so any magnetic order is left out", "terminating_element": null, "segregated_element": null, "method": "Periodic cells of alternating semiconductor and contact, each with two interfaces and its own orientation of the contact, which takes the strain. The learned potential PET-MAD chose each cell's endings and arrangement. Our DFT code then relaxed all but the semiconductor's middle in r²SCAN (PAW, 480 eV). A barrier joins r²SCAN's Fermi level to the bulk's HSE06 band edges through the electrostatic potential in that middle, with spin–orbit coupling in the valence edge. It and the interface energy are means of the cell's two interfaces. The interface energy is against the bulk semiconductor and the strained contact, whose strain energy is the learned potential's, at the chemical potentials given, which are in the middle of any range that is left free, and against the pure element for any added atoms. That with no reservoir has each cell at the potentials that favour it least, of those that the two crystals allow. A relaxation has settled once its forces are under 0.12 eV/Å and the next step promises under 0.03 eV, or once they are under 0.35 eV/Å and two steps have gained under 0.03 eV.", "check_against_measurements": {"summary": "This method failed its comparison with measurements on such contacts. Against 47 published barriers of cleanly laid contacts on III–V crystals, nearly all pure metals and two on an antimony-covered face, it was 0.30 eV off (root mean square), and 0.19 eV too low on average. The difference between two contacts on one crystal was 0.22 eV off, which is worse than the 0.17 eV of predicting none, though the difference between two semiconductors under one metal did beat that. These compounds, the ordered alloys and interface energies are unchecked. So these values are this method's, and aren't known to be a real contact's.", "properties": {}}, "notes": ["every interface is clean and at 0 K; the search lets the outer 3 to 4 Å of each crystal mix, which for a reactive metal can take up most or all of the contact, as that may be only 11 Å thick", "the search is short and can miss the lowest arrangement, and the barriers have no image lowering or band bending", "the k-mesh is shifted to leave out the zone's centre, so states at a band's very edge aren't sampled; a negative barrier means that the Fermi level lies in the band, and its size is rough", "VASP supplied the band edges' small steps from the k-mesh to the true extrema, and the spin–orbit shift"], "caution": "Some of these results are doubtful; see the notes after them.", "electron_barrier_eV": 1.19, "hole_barrier_eV": 0.76, "hse06_band_gap_eV": 1.95, "interface_energy_J_per_m2": 1.12, "interface_energy_with_no_reservoir_J_per_m2": 1.53, "values_are": "means over the cells", "cells_without_a_result": 0, "barrier_standard_error_eV": 0.16, "barrier_standard_error_is": "from these cells' scatter", "chemical_potentials_against_the_elements_eV": {"B": -0.48, "P": -0.48, "Nb": -0.56, "Ni": -0.19}, "cells": [{"contact_face": "(110)", "contact_strains_percent": [6.6, -2.7], "area_angstrom2": 61.6, "formula": "B54Nb16Ni48P60", "electron_barrier_eV": 1.35, "hole_barrier_eV": 0.6, "interface_energy_J_per_m2": 1.11, "rough_electron_barriers_at_the_semiconductors_upper_and_lower_faces_from_the_field_in_its_middle_eV": [1.29, 1.41], "k_mesh": [4, 4, 1], "largest_force_eV_per_angstrom": 0.084, "relaxation_settled": true, "thickest_mixed_layer_angstrom": 0.0, "contact_atoms": 64, "contact_atoms_over_3.6_angstrom_from_the_semiconductors": 40, "structure_from_the_learned_potential": {"lattice_angstrom": [[6.409, 0.0, 0.0], [0.0, 9.614, 0.0], [-0.53, 2.398, 34.967]], "species": ["Ni", "Ni", "Ni", "Ni", "Ni", "Ni", "Ni", "Ni", "Nb", "Nb", "Nb", "Nb", "Ni", "Ni", "Ni", "Ni", "Ni", "Ni", "Ni", "Ni", "P", "P", "P", "P", "P", "P", "B", "B", "B", "B", "B", "B", "P", "P", "P", "P", "P", "P", "B", "B", "B", "B", "B", "B", "P", "P", "P", "P", "P", "P", "B", "B", "B", "B", "B", "B", "P", "P", "P", "P", "P", "P", "B", "B", "B", "B", "B", "B", "P", "P", "P", "P", "P", "P", "B", "B", "B", "B", "B", "B", "P", "P", "P", "P", "P", "P", "B", "B", "B", "B", "B", "B", "P", "P", "P", "P", "P", "P", "B", "B", "B", "B", "B", "B", "P", "P", "P", "P", "P", "P", "B", "B", "B", "B", "B", "B", "P", "P", "P", "P", "P", "P", "B", "B", "B", "B", "B", "B", "P", "P", "P", "P", "P", "P", "Ni", "Ni", "Ni", "Ni", "Nb", "Nb", "Nb", "Nb", "Ni", "Ni", "Ni", "Ni", "Ni", "Ni", "Ni", "Ni", "Ni", "Ni", "Ni", "Ni", "Nb", "Nb", "Nb", "Nb", "Ni", "Ni", "Ni", "Ni", "Ni", "Ni", "Ni", "Ni", "Ni", "Ni", "Ni", "Ni", "Nb", "Nb", "Nb", "Nb", "Ni", "Ni", "Ni", "Ni"], "cartesian_positions_angstrom": [[1.494, 0.677, -14.707], [4.701, 2.53, -14.715], [1.446, 5.521, -14.551], [4.645, 7.31, -14.545], [0.53, 3.276, -13.87], [3.73, 9.549, -13.868], [3.662, 4.749, -13.81], [0.454, 8.07, -13.807], [5.96, 0.826, -13.154], [2.758, 2.382, -13.152], [5.888, 5.733, -12.98], [2.683, 7.088, -12.973], [5.102, 3.224, -12.399], [1.896, 9.593, -12.396], [4.907, 8.12, -12.08], [1.702, 4.7, -12.082], [4.195, 1.116, -11.522], [0.986, 2.09, -11.522], [0.854, 7.625, -11.408], [4.059, 5.19, -11.411], [4.76, 3.187, -10.29], [1.551, 0.019, -10.289], [4.898, 6.75, -10.22], [1.695, 6.067, -10.216], [1.612, 3.57, -10.132], [4.814, 9.249, -10.13], [6.366, 3.25, -9.105], [3.159, 9.57, -9.105], [0.058, 6.435, -9.082], [3.264, 6.386, -9.081], [3.216, 3.244, -9.074], [0.009, 9.575, -9.072], [6.395, 1.612, -7.987], [3.191, 1.594, -7.988], [3.16, 7.992, -7.936], [6.365, 4.828, -7.936], [0.064, 8.003, -7.907], [3.27, 4.816, -7.908], [1.594, 1.595, -6.835], [4.798, 1.612, -6.834], [1.606, 4.816, -6.825], [4.81, 8.003, -6.824], [1.616, 8.002, -6.755], [4.821, 4.819, -6.755], [1.603, 3.202, -5.693], [1.603, 6.398, -5.655], [1.604, 0.008, -5.668], [4.809, 3.199, -5.668], [4.808, 6.421, -5.653], [4.808, 0.004, -5.692], [3.21, 0.005, -4.54], [3.202, 3.203, -4.54], [3.205, 6.408, -4.524], [6.407, 0.003, -4.54], [6.414, 3.201, -4.539], [6.411, 6.41, -4.523], [3.205, 1.602, -3.399], [3.205, 4.807, -3.399], [3.205, 8.012, -3.399], [6.409, 1.602, -3.399], [6.409, 4.807, -3.399], [6.409, 8.012, -3.399], [4.807, 8.012, -2.266], [4.807, 1.602, -2.266], [4.807, 4.807, -2.266], [1.602, 8.012, -2.266], [1.602, 1.602, -2.266], [1.602, 4.807, -2.266], [4.807, 9.614, -1.133], [4.807, 3.205, -1.133], [4.807, 6.409, -1.133], [1.602, 9.614, -1.133], [1.602, 3.205, -1.133], [1.602, 6.409, -1.133], [0.0, 6.409, 0.0], [0.0, 0.0, 0.0], [0.0, 3.205, 0.0], [3.205, 6.409, 0.0], [3.205, 0.0, 0.0], [3.205, 3.205, 0.0], [0.0, 8.012, 1.133], [0.0, 1.602, 1.133], [0.0, 4.807, 1.133], [3.205, 8.012, 1.133], [3.205, 1.602, 1.133], [3.205, 4.807, 1.133], [1.602, 4.807, 2.266], [1.602, 8.012, 2.266], [1.602, 1.602, 2.266], [4.807, 4.807, 2.266], [4.807, 8.012, 2.266], [4.807, 1.602, 2.266], [1.602, 6.409, 3.399], [1.602, 0.0, 3.399], [1.602, 3.205, 3.399], [4.807, 6.409, 3.399], [4.807, 0.0, 3.399], [4.807, 3.205, 3.399], [3.204, 3.202, 4.537], [3.205, 6.41, 4.535], [3.205, 0.0, 4.531], [0.0, 3.204, 4.531], [0.001, 6.409, 4.535], [-0.001, 0.002, 4.537], [3.202, 4.806, 5.671], [3.206, 8.016, 5.669], [3.202, 1.595, 5.673], [0.002, 4.802, 5.668], [-0.002, 8.011, 5.671], [-0.002, 1.609, 5.673], [1.604, 8.014, 6.796], [4.809, 4.803, 6.796], [4.804, 1.602, 6.807], [1.599, 1.602, 6.808], [4.805, 8.009, 6.811], [1.6, 4.807, 6.812], [4.793, 6.395, 7.932], [1.588, 6.421, 7.932], [1.592, 9.608, 7.939], [4.799, 3.208, 7.938], [4.823, 0.002, 7.955], [1.62, 3.2, 7.956], [3.194, 0.016, 9.041], [6.4, 3.186, 9.042], [6.389, 6.416, 9.062], [3.184, 6.402, 9.062], [3.231, 3.223, 9.119], [0.022, 9.594, 9.12], [3.23, 8.022, 10.115], [0.032, 4.795, 10.114], [0.068, 1.616, 10.239], [3.273, 1.585, 10.236], [3.101, 4.85, 10.346], [6.299, 7.964, 10.349], [1.757, 7.346, 11.554], [4.97, 5.468, 11.555], [4.916, 1.143, 11.645], [1.715, 2.053, 11.642], [4.308, 8.145, 12.312], [1.111, 4.667, 12.312], [4.029, 3.343, 12.344], [0.824, 9.47, 12.352], [3.184, 5.849, 13.107], [6.384, 6.971, 13.113], [3.119, 0.74, 13.192], [6.328, 2.452, 13.186], [2.211, 7.985, 13.915], [5.421, 4.83, 13.912], [5.391, 0.217, 13.932], [2.191, 2.971, 13.927], [1.199, 0.83, 14.743], [4.417, 2.362, 14.73], [4.44, 7.13, 14.762], [1.252, 5.688, 14.75], [0.264, 8.121, 15.509], [0.292, 3.314, 15.555], [3.478, 4.686, 15.497], [3.483, 9.499, 15.567], [2.532, 7.159, 16.312], [2.54, 2.289, 16.306], [5.754, 5.685, 16.291], [5.726, 0.874, 16.325], [4.769, 7.876, 17.141], [4.762, 3.07, 17.117], [1.577, 4.977, 17.112], [1.541, 0.096, 17.148], [0.579, 7.157, 17.96], [0.598, 2.295, 17.936], [3.817, 5.684, 17.907], [3.765, 0.87, 17.989], [2.84, 8.126, 18.742], [2.852, 3.315, 18.693], [6.074, 4.696, 18.69], [6.028, 9.486, 18.749], [5.096, 7.169, 19.561], [5.126, 2.31, 19.479], [1.93, 5.706, 19.469], [1.88, 0.819, 19.576]]}, "structure_relaxed_in_r2scan": {"lattice_angstrom": [[6.409, 0.0, 0.0], [0.0, 9.614, 0.0], [-0.544, 2.399, 35.013]], "species": ["Ni", "Ni", "Ni", "Ni", "Ni", "Ni", "Ni", "Ni", "Nb", "Nb", "Nb", "Nb", "Ni", "Ni", "Ni", "Ni", "Ni", "Ni", "Ni", "Ni", "P", "P", "P", "P", "P", "P", "B", "B", "B", "B", "B", "B", "P", "P", "P", "P", "P", "P", "B", "B", "B", "B", "B", "B", "P", "P", "P", "P", "P", "P", "B", "B", "B", "B", "B", "B", "P", "P", "P", "P", "P", "P", "B", "B", "B", "B", "B", "B", "P", "P", "P", "P", "P", "P", "B", "B", "B", "B", "B", "B", "P", "P", "P", "P", "P", "P", "B", "B", "B", "B", "B", "B", "P", "P", "P", "P", "P", "P", "B", "B", "B", "B", "B", "B", "P", "P", "P", "P", "P", "P", "B", "B", "B", "B", "B", "B", "P", "P", "P", "P", "P", "P", "B", "B", "B", "B", "B", "B", "P", "P", "P", "P", "P", "P", "Ni", "Ni", "Ni", "Ni", "Nb", "Nb", "Nb", "Nb", "Ni", "Ni", "Ni", "Ni", "Ni", "Ni", "Ni", "Ni", "Ni", "Ni", "Ni", "Ni", "Nb", "Nb", "Nb", "Nb", "Ni", "Ni", "Ni", "Ni", "Ni", "Ni", "Ni", "Ni", "Ni", "Ni", "Ni", "Ni", "Nb", "Nb", "Nb", "Nb", "Ni", "Ni", "Ni", "Ni"], "cartesian_positions_angstrom": [[1.541, 0.707, -14.726], [4.751, 2.508, -14.736], [1.485, 5.521, -14.596], [4.688, 7.294, -14.588], [0.593, 3.251, -13.92], [3.794, 9.567, -13.921], [3.698, 4.746, -13.853], [0.487, 8.078, -13.849], [6.009, 0.838, -13.167], [2.814, 2.367, -13.176], [5.961, 5.739, -13.014], [2.75, 7.078, -13.014], [5.179, 3.241, -12.427], [1.975, 9.575, -12.424], [4.95, 8.13, -12.084], [1.75, 4.684, -12.09], [4.281, 1.163, -11.516], [1.092, 2.044, -11.523], [0.946, 7.608, -11.479], [4.155, 5.211, -11.48], [4.744, 3.189, -10.307], [1.54, 0.016, -10.306], [4.858, 6.752, -10.19], [1.654, 6.066, -10.191], [1.589, 3.583, -10.121], [4.794, 9.238, -10.12], [6.334, 3.254, -9.109], [3.13, 9.567, -9.108], [0.022, 6.411, -9.061], [3.228, 6.407, -9.061], [3.2, 3.251, -9.082], [-0.004, 9.57, -9.082], [6.383, 1.609, -7.995], [3.179, 1.598, -7.995], [3.139, 8.001, -7.92], [6.343, 4.818, -7.92], [0.05, 7.999, -7.91], [3.255, 4.82, -7.908], [1.582, 1.596, -6.841], [4.787, 1.608, -6.84], [1.593, 4.814, -6.823], [4.798, 8.004, -6.824], [1.597, 8.004, -6.745], [4.802, 4.816, -6.744], [1.594, 3.2, -5.693], [1.596, 6.398, -5.651], [1.596, 0.011, -5.666], [4.8, 3.194, -5.666], [4.8, 6.422, -5.65], [4.799, 0.004, -5.692], [3.203, 0.006, -4.538], [3.196, 3.2, -4.539], [3.2, 6.408, -4.522], [6.4, 0.004, -4.539], [6.408, 3.199, -4.538], [6.405, 6.41, -4.522], [3.205, 1.602, -3.399], [3.205, 4.807, -3.399], [3.205, 8.012, -3.399], [6.409, 1.602, -3.399], [6.409, 4.807, -3.399], [6.409, 8.012, -3.399], [4.807, 8.012, -2.266], [4.807, 1.602, -2.266], [4.807, 4.807, -2.266], [1.602, 8.012, -2.266], [1.602, 1.602, -2.266], [1.602, 4.807, -2.266], [4.807, 9.614, -1.133], [4.807, 3.205, -1.133], [4.807, 6.409, -1.133], [1.602, 9.614, -1.133], [1.602, 3.205, -1.133], [1.602, 6.409, -1.133], [0.0, 6.409, 0.0], [0.0, 0.0, 0.0], [0.0, 3.205, 0.0], [3.205, 6.409, 0.0], [3.205, 0.0, 0.0], [3.205, 3.205, 0.0], [0.0, 8.012, 1.133], [0.0, 1.602, 1.133], [0.0, 4.807, 1.133], [3.205, 8.012, 1.133], [3.205, 1.602, 1.133], [3.205, 4.807, 1.133], [1.602, 4.807, 2.266], [1.602, 8.012, 2.266], [1.602, 1.602, 2.266], [4.807, 4.807, 2.266], [4.807, 8.012, 2.266], [4.807, 1.602, 2.266], [1.602, 6.409, 3.399], [1.602, 0.0, 3.399], [1.602, 3.205, 3.399], [4.807, 6.409, 3.399], [4.807, 0.0, 3.399], [4.807, 3.205, 3.399], [3.204, 3.204, 4.537], [3.205, 6.41, 4.536], [3.204, 0.002, 4.532], [-0.001, 3.202, 4.533], [0.0, 6.408, 4.536], [-0.001, -0.0, 4.537], [3.201, 4.807, 5.67], [3.204, 8.017, 5.666], [3.203, 1.6, 5.671], [-0.0, 4.8, 5.666], [-0.004, 8.01, 5.67], [-0.001, 1.604, 5.672], [1.603, 8.016, 6.794], [4.808, 4.801, 6.794], [4.806, 1.6, 6.808], [1.602, 1.603, 6.808], [4.799, 8.013, 6.81], [1.595, 4.805, 6.81], [4.788, 6.397, 7.925], [1.583, 6.42, 7.925], [1.597, 9.612, 7.933], [4.803, 3.204, 7.932], [4.818, 0.001, 7.955], [1.613, 3.202, 7.955], [3.196, -0.003, 9.064], [6.401, 3.204, 9.064], [6.377, 6.438, 9.062], [3.173, 6.379, 9.061], [3.231, 3.215, 9.106], [0.024, 9.602, 9.108], [3.212, 7.985, 10.132], [0.012, 4.831, 10.13], [0.052, 1.616, 10.241], [3.257, 1.587, 10.236], [3.118, 4.813, 10.304], [6.321, 8.004, 10.306], [1.716, 7.385, 11.562], [4.925, 5.434, 11.558], [4.886, 1.153, 11.648], [1.689, 2.044, 11.647], [4.363, 8.147, 12.306], [1.171, 4.668, 12.299], [3.997, 3.369, 12.417], [0.786, 9.448, 12.427], [3.185, 5.859, 13.127], [6.379, 6.964, 13.134], [3.116, 0.727, 13.205], [6.328, 2.466, 13.197], [2.208, 7.982, 13.922], [5.426, 4.829, 13.915], [5.371, 0.262, 13.965], [2.176, 2.928, 13.958], [1.192, 0.808, 14.757], [4.416, 2.389, 14.742], [4.442, 7.146, 14.778], [1.262, 5.673, 14.759], [0.267, 8.12, 15.52], [0.306, 3.328, 15.561], [3.49, 4.691, 15.506], [3.491, 9.483, 15.576], [2.536, 7.166, 16.335], [2.553, 2.284, 16.328], [5.771, 5.68, 16.306], [5.727, 0.877, 16.355], [4.784, 7.895, 17.159], [4.778, 3.103, 17.123], [1.599, 4.954, 17.123], [1.553, 0.067, 17.156], [0.594, 7.162, 17.964], [0.629, 2.309, 17.941], [3.843, 5.673, 17.91], [3.788, 0.864, 17.996], [2.857, 8.133, 18.753], [2.879, 3.318, 18.706], [6.096, 4.693, 18.697], [6.053, 9.485, 18.765], [5.112, 7.177, 19.583], [5.167, 2.33, 19.484], [1.964, 5.689, 19.478], [1.906, 0.817, 19.592]]}}, {"contact_face": "(101)", "contact_strains_percent": [3.8, -5.1], "area_angstrom2": 61.6, "formula": "B61Nb17Ni56P66", "electron_barrier_eV": 1.03, "hole_barrier_eV": 0.92, "interface_energy_J_per_m2": 1.12, "rough_electron_barriers_at_the_semiconductors_upper_and_lower_faces_from_the_field_in_its_middle_eV": [1.23, 0.83], "k_mesh": [4, 4, 1], "largest_force_eV_per_angstrom": 0.067, "relaxation_settled": true, "thickest_mixed_layer_angstrom": 1.2, "contact_atoms": 73, "contact_atoms_over_3.6_angstrom_from_the_semiconductors": 43, "structure_from_the_learned_potential": {"lattice_angstrom": [[6.409, 0.0, 0.0], [0.0, 9.614, 0.0], [-0.769, -2.834, 38.451]], "species": ["Ni", "Ni", "Ni", "Ni", "Nb", "Nb", "Ni", "Ni", "Ni", "Nb", "Nb", "Ni", "Ni", "Ni", "Ni", "Ni", "Ni", "Ni", "Ni", "Ni", "Nb", "Ni", "P", "P", "P", "P", "P", "P", "B", "B", "B", "B", "B", "B", "P", "P", "P", "P", "P", "P", "B", "B", "B", "B", "B", "B", "P", "P", "P", "P", "P", "P", "B", "B", "B", "B", "B", "B", "P", "P", "P", "P", "P", "P", "B", "B", "B", "B", "B", "B", "P", "P", "P", "P", "P", "P", "B", "B", "B", "B", "B", "B", "P", "P", "P", "P", "P", "P", "B", "B", "B", "B", "B", "B", "P", "P", "P", "P", "P", "P", "B", "B", "B", "B", "B", "B", "P", "P", "P", "P", "P", "P", "B", "B", "B", "B", "B", "B", "P", "P", "P", "P", "P", "P", "B", "B", "B", "B", "B", "B", "P", "P", "P", "P", "P", "P", "B", "B", "B", "B", "B", "B", "P", "P", "P", "P", "P", "P", "Ni", "Ni", "Ni", "Ni", "Ni", "Ni", "Ni", "B", "Nb", "Ni", "Nb", "Ni", "Ni", "Ni", "Nb", "Nb", "Ni", "Ni", "Ni", "Ni", "Ni", "Ni", "Ni", "Ni", "Nb", "Nb", "Ni", "Ni", "Ni", "Ni", "Nb", "Nb", "Ni", "Ni", "Ni", "Ni", "Ni", "Ni", "Ni", "Ni", "Nb", "Nb", "Ni", "Ni", "Ni", "Ni", "Nb", "Nb", "Ni", "Ni", "Ni", "Ni"], "cartesian_positions_angstrom": [[0.207, 4.416, -17.2], [0.204, 1.991, -17.188], [0.168, 9.196, -17.076], [0.172, 6.818, -17.08], [4.503, 3.204, -16.388], [4.451, 8.008, -16.15], [4.607, 5.649, -16.104], [4.606, 0.757, -16.096], [1.844, 3.203, -15.759], [1.896, 0.781, -15.654], [1.901, 5.621, -15.66], [1.766, 8.006, -15.579], [6.232, 4.399, -14.728], [6.231, 2.008, -14.722], [3.586, 4.367, -14.356], [3.584, 2.04, -14.353], [6.211, 9.25, -14.297], [6.214, 6.768, -14.296], [3.512, 9.248, -14.049], [3.514, 6.771, -14.048], [1.569, 3.204, -13.182], [5.18, 3.204, -12.7], [6.362, 5.176, -12.643], [6.36, 1.23, -12.64], [6.384, 8.013, -12.519], [3.248, 5.209, -12.447], [3.245, 1.199, -12.445], [3.196, 8.012, -12.348], [1.584, 4.908, -11.42], [1.583, 1.502, -11.419], [4.822, 1.499, -11.358], [4.824, 4.91, -11.359], [1.553, 8.013, -11.334], [4.832, 8.012, -11.281], [1.586, 3.205, -10.309], [4.824, 3.205, -10.291], [1.578, 9.599, -10.181], [1.578, 6.426, -10.182], [4.834, 9.595, -10.143], [4.835, 6.429, -10.144], [3.202, 3.206, -9.154], [6.407, 3.206, -9.127], [3.202, 9.612, -9.062], [3.202, 6.413, -9.063], [0.007, 9.612, -9.023], [0.007, 6.413, -9.024], [3.201, 4.795, -7.965], [3.2, 1.616, -7.964], [0.007, 4.793, -7.943], [0.007, 1.618, -7.943], [3.198, 8.012, -7.925], [0.011, 8.012, -7.9], [4.804, 1.619, -6.818], [4.804, 4.793, -6.819], [1.607, 1.617, -6.81], [1.608, 4.794, -6.81], [4.804, 8.012, -6.792], [1.609, 8.012, -6.78], [1.606, 3.205, -5.665], [1.607, 6.401, -5.668], [1.606, 0.009, -5.669], [4.805, 3.206, -5.67], [4.806, 6.401, -5.674], [4.805, 0.009, -5.675], [3.206, 0.005, -4.534], [3.206, 3.205, -4.532], [3.207, 6.405, -4.534], [6.41, 0.005, -4.537], [6.41, 3.205, -4.535], [6.41, 6.405, -4.537], [3.205, 1.602, -3.399], [3.205, 4.807, -3.399], [3.205, 8.012, -3.399], [6.409, 1.602, -3.399], [6.409, 4.807, -3.399], [6.409, 8.012, -3.399], [4.807, 8.012, -2.266], [4.807, 1.602, -2.266], [4.807, 4.807, -2.266], [1.602, 8.012, -2.266], [1.602, 1.602, -2.266], [1.602, 4.807, -2.266], [4.807, 9.614, -1.133], [4.807, 3.205, -1.133], [4.807, 6.409, -1.133], [1.602, 9.614, -1.133], [1.602, 3.205, -1.133], [1.602, 6.409, -1.133], [0.0, 6.409, 0.0], [0.0, 0.0, 0.0], [0.0, 3.205, 0.0], [3.205, 6.409, 0.0], [3.205, 0.0, 0.0], [3.205, 3.205, 0.0], [0.0, 8.012, 1.133], [0.0, 1.602, 1.133], [0.0, 4.807, 1.133], [3.205, 8.012, 1.133], [3.205, 1.602, 1.133], [3.205, 4.807, 1.133], [1.602, 4.807, 2.266], [1.602, 8.012, 2.266], [1.602, 1.602, 2.266], [4.807, 4.807, 2.266], [4.807, 8.012, 2.266], [4.807, 1.602, 2.266], [1.602, 6.409, 3.399], [1.602, 0.0, 3.399], [1.602, 3.205, 3.399], [4.807, 6.409, 3.399], [4.807, 0.0, 3.399], [4.807, 3.205, 3.399], [3.208, 3.21, 4.543], [3.208, 6.407, 4.543], [3.208, -0.004, 4.542], [-0.003, 3.212, 4.527], [-0.003, 6.408, 4.525], [-0.003, -0.007, 4.526], [3.207, 4.815, 5.697], [3.21, 8.001, 5.691], [3.208, 1.602, 5.67], [-0.007, 4.819, 5.668], [-0.005, 7.998, 5.664], [-0.008, 1.601, 5.638], [1.579, 1.598, 6.761], [4.826, 1.601, 6.794], [1.586, 7.999, 6.798], [1.581, 4.822, 6.809], [4.825, 4.817, 6.837], [4.826, 7.999, 6.832], [1.554, 3.19, 7.887], [1.567, 0.002, 7.89], [4.848, 0.006, 7.941], [4.836, 3.193, 7.945], [1.567, 6.419, 7.975], [4.837, 6.408, 8.024], [3.183, 0.029, 8.946], [3.167, 3.168, 8.953], [3.182, 6.416, 9.091], [0.035, 0.012, 9.12], [0.022, 3.187, 9.13], [0.026, 6.415, 9.232], [3.129, 1.591, 10.07], [3.015, 4.715, 10.092], [3.141, 8.109, 10.122], [0.093, 1.6, 10.325], [0.076, 4.738, 10.354], [0.091, 8.079, 10.368], [3.493, 6.377, 11.456], [4.53, 4.018, 11.463], [4.686, 8.544, 11.568], [4.631, 1.556, 11.55], [1.862, 1.601, 11.815], [1.848, 8.324, 11.853], [1.788, 4.456, 11.882], [1.821, 6.385, 12.644], [6.012, 5.204, 12.984], [6.288, 2.798, 12.97], [6.301, 0.339, 12.965], [6.381, 7.512, 13.143], [3.466, 0.338, 13.327], [3.459, 5.177, 13.576], [3.64, 2.773, 13.582], [3.741, 7.599, 13.718], [1.455, 3.979, 14.453], [1.543, 1.575, 14.418], [1.583, 8.763, 14.492], [1.514, 6.354, 14.619], [5.364, 6.378, 15.176], [5.384, 1.574, 15.027], [5.432, 8.783, 15.108], [5.343, 3.965, 15.086], [3.247, 0.371, 16.002], [3.19, 5.158, 16.12], [3.307, 7.571, 16.209], [3.316, 2.769, 16.132], [0.654, 0.381, 16.516], [0.581, 5.162, 16.604], [0.701, 7.585, 16.72], [0.705, 2.773, 16.654], [4.951, 6.367, 17.651], [4.978, 1.571, 17.552], [4.975, 8.78, 17.586], [4.959, 3.971, 17.614], [2.373, 6.376, 18.256], [2.402, 1.573, 18.156], [2.403, 8.782, 18.186], [2.377, 3.962, 18.231], [0.26, 0.372, 19.09], [0.214, 5.171, 19.18], [0.339, 7.568, 19.275], [0.346, 2.782, 19.243], [4.058, 0.373, 19.56], [4.017, 5.17, 19.696], [4.135, 7.572, 19.766], [4.145, 2.777, 19.748], [1.984, 6.361, 20.758], [1.99, 1.576, 20.659], [1.988, 8.775, 20.673], [1.989, 3.986, 20.746]]}, "structure_relaxed_in_r2scan": {"lattice_angstrom": [[6.409, 0.0, 0.0], [0.0, 9.614, 0.0], [-0.795, -2.828, 38.454]], "species": ["Ni", "Ni", "Ni", "Ni", "Nb", "Nb", "Ni", "Ni", "Ni", "Nb", "Nb", "Ni", "Ni", "Ni", "Ni", "Ni", "Ni", "Ni", "Ni", "Ni", "Nb", "Ni", "P", "P", "P", "P", "P", "P", "B", "B", "B", "B", "B", "B", "P", "P", "P", "P", "P", "P", "B", "B", "B", "B", "B", "B", "P", "P", "P", "P", "P", "P", "B", "B", "B", "B", "B", "B", "P", "P", "P", "P", "P", "P", "B", "B", "B", "B", "B", "B", "P", "P", "P", "P", "P", "P", "B", "B", "B", "B", "B", "B", "P", "P", "P", "P", "P", "P", "B", "B", "B", "B", "B", "B", "P", "P", "P", "P", "P", "P", "B", "B", "B", "B", "B", "B", "P", "P", "P", "P", "P", "P", "B", "B", "B", "B", "B", "B", "P", "P", "P", "P", "P", "P", "B", "B", "B", "B", "B", "B", "P", "P", "P", "P", "P", "P", "B", "B", "B", "B", "B", "B", "P", "P", "P", "P", "P", "P", "Ni", "Ni", "Ni", "Ni", "Ni", "Ni", "Ni", "B", "Nb", "Ni", "Nb", "Ni", "Ni", "Ni", "Nb", "Nb", "Ni", "Ni", "Ni", "Ni", "Ni", "Ni", "Ni", "Ni", "Nb", "Nb", "Ni", "Ni", "Ni", "Ni", "Nb", "Nb", "Ni", "Ni", "Ni", "Ni", "Ni", "Ni", "Ni", "Ni", "Nb", "Nb", "Ni", "Ni", "Ni", "Ni", "Nb", "Nb", "Ni", "Ni", "Ni", "Ni"], "cartesian_positions_angstrom": [[0.216, 4.407, -17.203], [0.21, 2.001, -17.194], [0.187, 9.198, -17.078], [0.193, 6.82, -17.087], [4.486, 3.205, -16.403], [4.456, 8.01, -16.154], [4.626, 5.654, -16.105], [4.619, 0.754, -16.096], [1.863, 3.204, -15.771], [1.931, 0.789, -15.683], [1.938, 5.617, -15.693], [1.745, 8.008, -15.57], [6.229, 4.404, -14.72], [6.224, 2.006, -14.715], [3.592, 4.372, -14.352], [3.589, 2.038, -14.35], [6.194, 9.253, -14.294], [6.196, 6.768, -14.295], [3.521, 9.254, -14.046], [3.524, 6.768, -14.048], [1.564, 3.205, -13.209], [5.171, 3.205, -12.639], [6.352, 5.181, -12.657], [6.353, 1.228, -12.655], [6.375, 8.01, -12.513], [3.243, 5.208, -12.452], [3.243, 1.202, -12.451], [3.192, 8.009, -12.346], [1.579, 4.913, -11.419], [1.579, 1.496, -11.418], [4.82, 1.49, -11.36], [4.82, 4.919, -11.36], [1.552, 8.01, -11.33], [4.827, 8.01, -11.281], [1.582, 3.205, -10.314], [4.823, 3.204, -10.29], [1.575, 9.593, -10.189], [1.575, 6.428, -10.188], [4.83, 9.59, -10.15], [4.831, 6.431, -10.148], [3.197, 3.204, -9.157], [6.409, 3.204, -9.132], [3.196, 9.612, -9.066], [3.196, 6.411, -9.064], [0.007, 9.609, -9.028], [0.007, 6.413, -9.027], [3.197, 4.792, -7.969], [3.197, 1.616, -7.968], [0.003, 4.792, -7.949], [0.003, 1.617, -7.949], [3.194, 8.012, -7.927], [0.01, 8.012, -7.903], [4.802, 1.618, -6.819], [4.802, 4.792, -6.82], [1.604, 1.617, -6.812], [1.604, 4.792, -6.812], [4.803, 8.011, -6.796], [1.606, 8.011, -6.78], [1.604, 3.205, -5.666], [1.604, 6.4, -5.669], [1.604, 0.01, -5.669], [4.802, 3.205, -5.67], [4.803, 6.401, -5.675], [4.803, 0.008, -5.676], [3.204, 0.005, -4.534], [3.203, 3.205, -4.531], [3.204, 6.404, -4.534], [6.408, 0.005, -4.537], [6.408, 3.205, -4.535], [6.408, 6.404, -4.536], [3.205, 1.602, -3.399], [3.205, 4.807, -3.399], [3.205, 8.012, -3.399], [6.409, 1.602, -3.399], [6.409, 4.807, -3.399], [6.409, 8.012, -3.399], [4.807, 8.012, -2.266], [4.807, 1.602, -2.266], [4.807, 4.807, -2.266], [1.602, 8.012, -2.266], [1.602, 1.602, -2.266], [1.602, 4.807, -2.266], [4.807, 9.614, -1.133], [4.807, 3.205, -1.133], [4.807, 6.409, -1.133], [1.602, 9.614, -1.133], [1.602, 3.205, -1.133], [1.602, 6.409, -1.133], [0.0, 6.409, 0.0], [0.0, 0.0, 0.0], [0.0, 3.205, 0.0], [3.205, 6.409, 0.0], [3.205, 0.0, 0.0], [3.205, 3.205, 0.0], [0.0, 8.012, 1.133], [0.0, 1.602, 1.133], [0.0, 4.807, 1.133], [3.205, 8.012, 1.133], [3.205, 1.602, 1.133], [3.205, 4.807, 1.133], [1.602, 4.807, 2.266], [1.602, 8.012, 2.266], [1.602, 1.602, 2.266], [4.807, 4.807, 2.266], [4.807, 8.012, 2.266], [4.807, 1.602, 2.266], [1.602, 6.409, 3.399], [1.602, 0.0, 3.399], [1.602, 3.205, 3.399], [4.807, 6.409, 3.399], [4.807, 0.0, 3.399], [4.807, 3.205, 3.399], [3.208, 3.208, 4.547], [3.209, 6.407, 4.545], [3.208, -0.007, 4.545], [-0.003, 3.21, 4.527], [-0.004, 6.408, 4.526], [-0.004, -0.01, 4.527], [3.209, 4.815, 5.697], [3.213, 7.998, 5.695], [3.21, 1.597, 5.674], [-0.005, 4.818, 5.662], [-0.002, 7.996, 5.664], [-0.006, 1.599, 5.636], [1.577, 1.593, 6.762], [4.833, 1.596, 6.799], [1.586, 7.993, 6.805], [1.577, 4.818, 6.808], [4.832, 4.815, 6.837], [4.833, 7.995, 6.839], [1.554, 3.19, 7.885], [1.565, -0.005, 7.894], [4.855, -0.0, 7.948], [4.846, 3.192, 7.941], [1.563, 6.407, 7.982], [4.845, 6.403, 8.024], [3.184, 0.027, 8.954], [3.169, 3.163, 8.937], [3.185, 6.408, 9.093], [0.039, 0.006, 9.138], [0.03, 3.171, 9.151], [0.03, 6.4, 9.262], [3.146, 1.597, 10.059], [3.082, 4.708, 10.092], [3.13, 8.106, 10.11], [0.096, 1.579, 10.338], [0.069, 4.722, 10.365], [0.076, 8.07, 10.403], [3.47, 6.385, 11.458], [4.553, 4.041, 11.482], [4.652, 8.572, 11.554], [4.626, 1.576, 11.546], [1.898, 1.615, 11.811], [1.875, 8.348, 11.854], [1.843, 4.444, 11.869], [1.832, 6.393, 12.658], [6.029, 5.203, 13.013], [6.289, 2.813, 12.964], [6.289, 0.372, 12.971], [6.397, 7.521, 13.076], [3.448, 0.344, 13.326], [3.476, 5.191, 13.581], [3.672, 2.768, 13.612], [3.776, 7.62, 13.717], [1.459, 3.989, 14.439], [1.542, 1.588, 14.419], [1.578, 8.766, 14.475], [1.529, 6.372, 14.609], [5.361, 6.394, 15.171], [5.39, 1.59, 15.043], [5.438, 8.802, 15.096], [5.34, 3.987, 15.105], [3.227, 0.377, 15.989], [3.165, 5.164, 16.127], [3.287, 7.576, 16.197], [3.298, 2.775, 16.134], [0.649, 0.389, 16.507], [0.572, 5.18, 16.605], [0.718, 7.596, 16.731], [0.726, 2.787, 16.669], [4.94, 6.379, 17.638], [4.978, 1.581, 17.538], [4.969, 8.779, 17.566], [4.95, 3.975, 17.609], [2.355, 6.38, 18.269], [2.397, 1.574, 18.156], [2.396, 8.794, 18.182], [2.362, 3.972, 18.247], [0.222, 0.376, 19.072], [0.182, 5.177, 19.168], [0.324, 7.572, 19.277], [0.336, 2.787, 19.244], [4.05, 0.377, 19.547], [3.996, 5.177, 19.692], [4.149, 7.578, 19.771], [4.159, 2.782, 19.755], [1.971, 6.364, 20.757], [1.982, 1.587, 20.632], [1.979, 8.774, 20.646], [1.976, 3.994, 20.742]]}}], "notes_on_the_results": {"notes": ["in cells 1 and 2 the two interfaces together are rich in the semiconductor's anions, as the search could choose among a face's endings and add atoms; a real contact with fewer to draw on could have another barrier", "the search could add or remove atoms at the chemical potentials given, as if from a reservoir, and the interface energy includes what that gained; had the two crystals been their only source, with pure elements left over, the same cells would give 1.53 J/m², or less if those elements reacted in turn"]}, "run_times": ["structure search with the learned potential PET-MAD, 2 runs (178 to 200 atoms): 1,043 to 1,095 s each on 16 vCPUs (AMD EPYC, Intel Xeon).", "r²SCAN relaxation in our DFT code, 2 runs (178 to 200 atoms): 130 to 198 s each on 16 vCPUs (AMD EPYC, Intel Xeon).", "r²SCAN single point in our DFT code (178 atoms): 1,443 s on 16 vCPUs (AMD EPYC).", "r²SCAN single point in our DFT code (200 atoms): 248 s on 16 vCPUs (AMD EPYC)."]}